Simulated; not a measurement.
{"film": "amorphous InGaZnO₄ of low density (4.75 g/cm³)", "defect": "one or two trapped holes", "series": "Trapped holes in amorphous InGaZnO₄ of low density (4.75 g/cm³), from site to site", "method": "Plane-wave PAW DFT in our DFT code, at the one k-point (¼, ¼, ¼) and at the film's own fixed lattice. r²SCAN found the structures, with the middle of a smooth cutoff at 330 eV in the searches and then at 540 eV. HSE06, DD-PBE0 and HISS are single points at those structures, at 510 eV. DD-PBE0 has 1/ε∞ = 0.337 of exact exchange, by the film's calculated ε∞, and HISS is a double range-separated hybrid. An even number of electrons was relaxed without spin, and then tested for a lower magnetic state in r²SCAN, but not in the hybrids. \"HSE06, relaxed\" is no single point, but has each structure converged again in HSE06. At each charge DFT relaxed starting structures about the site. Where a first round of those gave a form of the wanted sort, with an even number of electrons, a learned potential proposed more. The lowest form of that sort was taken, which needn't be the lowest in the cell. Where hops were searched, it then settled, step by step, into any lower minimum that it reaches with its charge kept, either over less than 0.2 eV or, if that minimum is no hop away, by a way no higher than its lowest hop. The film wasn't annealed about it. No atom comes or goes, and charge 0 is the perfect film. At +2 two O are bonded, as a peroxide. The first starts lay within about 3.5 Å of the chosen O, and were followed wherever they relaxed to. At +1 one hole is trapped, within 4.2 Å of the chosen O, and may lie on other atoms. A single hole counts as trapped if two atoms have at least 0.45 of its spin in r²SCAN, by Hirshfeld's moments. r²SCAN tends to spread a hole, and to distort the film too little about it. It may find none where a hybrid would, and the hybrids' single points may bind one too weakly. That, or a missed form, would make the correlation energy U too low. So a hole was also relaxed in HSE06 directly, with the metals pushed back from one O near the defect, and the spin set there. It began from r²SCAN's lowest minimum, or from the form with no hole, and r²SCAN's starts may include its result. In \"HSE06, relaxed\", levels and comparisons between sites take the lower of the two forms, unless that hole went over 4.2 Å away. Where it's over 0.1 eV the lower, those comparisons leave out the other methods' values that involve this charge, as a film's means always do. They leave out those values in every method where HSE06's hole didn't stay at the defect, and r²SCAN's lies over 0.2 eV above one that spread or went elsewhere. A formation energy has the Fermi level at the same method's conduction edge and has Kumagai and Oba's correction for a charge's images. A level (q/q′) is the Fermi level at which those charges' lowest forms tie. Unless they say otherwise, levels are counted from the same method's conduction edge in the perfect cell, with its atoms at rest, so a positive one is in the band. The valence edge is that cell's highest filled level, and a level under it means that the holes would rather be in the band. Two charges' forms may lie at different places, and what is calculated from both then includes the energy of that move. The edges are from a 2×2×2 mesh through Γ. Electrons that spread over more than a quarter of the atoms are the band's, and give no value. Atoms' charges and spins, lengths and harmonic wavenumbers are r²SCAN's, the last with all but the defect's own atoms held. A free energy adds the ideal gases, those atoms' modes and an O₂'s spin states, less the chosen O's three modes for each O of the film that those atoms include or replace, and no other change in the film's vibrations or edges. To see whether the glass itself had relaxed, each of r²SCAN's forms was undone and relaxed, which can miss a gain. A form one hop away wasn't, and may include one. It's the end of a hop that was recorded, and others may end lower. In, Ga and Zn count as bonded to O, F or N within 2.65, 2.35 and 2.5 Å, and to Cl within 0.35 more. Two anions are bonded within 2.1 Å, or 2.3 with Cl. A metal's count of O leaves out an added O₂. Its bond to O is broken or made if it passes that length by 0.15 Å on both sides. Coordinates are in Å from the middle of the defect's anions, or from the O that has most of a lone hole, as are a form's distances to the chosen site and to other forms. The film's change leaves out any atom that is added or taken out, with its bonds.", "film's_making": "The film is modelled by 8 cubic, periodic and stoichiometric cells of 168 atoms, with no surface and no hydrogen of their own. A learned potential cooled each from a melt, at 10 K/ps from 1,900 to 700 K, in a swollen box that it then released, which left it less dense, with wider voids. r²SCAN relaxed the cells to zero pressure, though a cube keeps a shear stress of about 1 GPa, and aged them: it put a vacancy (neutral, and +2) or a proton at each O, or a hydride beside each metal atom, relaxed, undid that and relaxed again, and kept any form that was over 0.04 eV lower with no O–O or metal–metal bond. A wider search can still find lower ones. A sputtered or ALD film isn't made so, and its structure may differ.", "known_errors": "At 30 sites of ten such defects in three compositions, r²SCAN's search was repeated with up to twice the starts and other random shakes. Of their 55 forms, 51 kept their energy within 0.05 eV. The other four differed by 0.3 to 0.5 eV (20 to 35% of r²SCAN's mean gap), two each way, so a search can miss a lower form. In cells four times as large, relaxed again in r²SCAN at the lower cutoff and with no new search, 55 formation energies moved by 0.13 eV, and 39 levels by 0.12 (root mean squares; both about 9% of that gap). Those of charged added O, of two holes and of two trapped electrons moved by up to 0.5. One lone hole spread further there. At the same structures, 16 r²SCAN levels differed in VASP by 0.04 eV, and 47 formation energies by 0.08 (root mean squares; 3 and 6% of that gap). From each method's conduction edge, 27 two-electron levels of added O, and of N, F or Cl in an O's place, lay on average 0.60 eV higher in r²SCAN than in the RPA with G₀W₀'s edge, and 0.42 higher in HSE06 (20 and 14% of G₀W₀'s gap). DD-PBE0's and HISS's differed from the RPA's by 2 and 4% of it (root mean squares).", "lab_check": "No energy or level of this defect in an amorphous film was compared with a measurement, so those and their trends with composition are unchecked. We found no sound measured energy of a peroxide of In, Ga or Zn. In crystals, the enthalpies of making Li₂O₂, SrO₂ and BaO₂ from their metals' oxides and O₂ were compared with measured ones, at 298 K and with r²SCAN's harmonic modes. HSE06's were too high by 0.29 eV for each added O (a root mean square; 49% of their size), which misses our bar of 0.2 eV, DD-PBE0's by 49%, HISS's by 41% and r²SCAN's by 27%. HSE06's changes between metals were off by 17% of the measured changes, within our bar of 50%. In crystalline β-Ga₂O₃ a spin resonance is put down to a hole that traps itself on one O, though that is disputed. r²SCAN's search found none there, which is a miss. HSE06's direct relaxation was added after that, and so doesn't count, but traps one, with its level 0.14 eV (3% of the gap) over the valence edge. HSE06's gap of amorphous InGaZnO₄ is 21% under measured ones, and DD-PBE0's and HISS's are 8 to 9% over.", "cell": {"atoms": "In24 Ga24 Zn24 O96", "side_Å": 13.74, "film's_density_g/cm³": 4.75}, "site": "cell 7, site 79, an O that was chosen for having the largest share of its cell's highest filled level in r²SCAN", "that_O_in_the_perfect_film": {"its_metals_(and_how_many_O_each_has)": "Zn at 1.87 Å (4 O), In at 2.08 Å (5 O), In at 2.10 Å (5 O)", "Bader_charge_e": -1.28, "electron's_potential_energy_over_the_mean_at_O_eV": 0.97, "atoms_within_3.5_Å_of_it_xyz": "O 0.00 0.00 0.00; Zn 0.45 0.62 -1.71; In 0.36 -2.05 -0.04; In -0.39 0.08 2.06; O 0.23 -1.76 -2.15; O 0.53 -1.85 2.06; O 0.20 2.12 2.03; O 1.11 2.44 -1.28; O -2.23 -0.96 1.93; In 0.39 3.42 0.41"}, "cell's_gap_eV": {"r²SCAN": 1.6, "HSE06": 2.69, "DD-PBE0": 4.22, "HISS": 3.55, "HSE06, relaxed": 2.76}, "calculated_static_permittivity_in_the_correction": 8.0, "charges": [{"charge": "+2", "starting_structures": "39, of which 3 shared their charge with a band, or had no bond to hold it", "it_is": "a peroxide ion", "bonds": ["O–O at 1.484 Å"], "its_anions": [{"atom": "O", "its_metals_(and_how_many_O_each_has)": "Zn at 1.94 Å (4 O), In at 2.20 Å (5 O)", "Bader_charge_e": -0.69}, {"atom": "O", "its_metals_(and_how_many_O_each_has)": "In at 2.08 Å (4 O), In at 2.25 Å (5 O)", "Bader_charge_e": -0.69}], "from_the_chosen_site_Å": 0.68, "film's_change": {"furthest_move": "O by 1.55 Å", "move_over_0.5_Å": "2 O", "bonds_broken": "2 In–O and 1 Ga–O", "bonds_made": "1 In–O"}, "atoms_within_3.5_Å_xyz": "O -0.09 -0.49 -0.55; O 0.09 0.49 0.55; In -0.60 -0.75 2.06; Zn 0.47 -0.02 -2.34; In 0.36 2.63 -0.11; In 0.32 -2.65 -0.39; O 1.08 1.80 -1.83; O 0.54 -2.41 1.69; O -2.32 -1.68 1.53; O 0.21 -2.19 -2.47", "its_own_atoms'_wavenumbers_cm⁻¹": [869, 593, 477, 300, 181, 123], "formation_energy_eV": {"r²SCAN": 3.42, "HSE06": 3.72, "DD-PBE0": 4.99, "HISS": 4.5, "HSE06, relaxed": 3.77}, "of_which_the_images'_correction_in_r²SCAN_eV": 0.58}, {"charge": "+1", "starting_structures": "11, of which 8 shared their charge with a band, or had no bond to hold it and 3 spread the hole over many atoms", "no_form_in_r²SCAN": "r²SCAN found none here.", "the_hole_as_it_relaxed_in_HSE06_directly,_with_that_method's_lengths_and_spins": {"atoms_with_at_least_0.1_of_the_hole's_spin": [{"atom": "O", "its_metals_(and_how_many_O_each_has)": "Zn at 2.01 Å (4 O), In at 2.28 Å (5 O), In at 2.30 Å (5 O)", "spin": 0.87}], "from_the_chosen_site_Å": 0.19, "from_the_other_charges'_forms_Å": {"+2": 0.7}, "film's_change": {"furthest_move": "Zn by 0.20 Å"}, "formation_energy_eV": {"HSE06, relaxed": 2.34}}}], "levels_from_the_conduction_edge_eV": {"(+2/0)": {"r²SCAN": -1.71, "HSE06": -1.86, "DD-PBE0": -2.5, "HISS": -2.25, "HSE06, relaxed": -1.88}, "(+2/+1)": {"HSE06, relaxed": -1.43}, "(+1/0)": {"HSE06, relaxed": -2.34}}, "those_levels_over_the_valence_edge_eV": {"(+2/0)": {"r²SCAN": -0.11, "HSE06": 0.83, "DD-PBE0": 1.73, "HISS": 1.3, "HSE06, relaxed": 0.87}, "(+2/+1)": {"HSE06, relaxed": 1.33}, "(+1/0)": {"HSE06, relaxed": 0.42}}, "correlation_energy_U,_the_second_electron's_level_less_the_first's_eV": {"HSE06, relaxed": -0.91}, "notes": ["In r²SCAN the level (+2/0) is under the valence edge, so that charge's holes would rather be in the band."], "note_on_the_runs": "A run of rough relaxations has up to four, with the time of all and the steps of the longest.", "run_times": ["rough r²SCAN relaxations of a search, in our DFT code, 22 runs (168 atoms): 149 to 1,231 s each on 4 vCPUs (AMD EPYC, Intel Xeon).", "relaxations with a learned potential, and not DFT (168 atoms): 8 s on one shared H100.", "r²SCAN relaxation and single point, in our DFT code (168 atoms): 701 s on 8 vCPUs (Intel Xeon).", "single points in HSE06, DD-PBE0, HISS, with the search for lower states, in our DFT code (168 atoms): 53 s on one H100.", "HSE06 relaxation and single point, in our DFT code, 2 runs (168 atoms): 27 to 63 s each on one H100.", "r²SCAN force constants by finite differences, in our DFT code, 2 runs (168 atoms): 255 to 838 s each on 8 vCPUs (AMD EPYC, Intel Xeon).", "r²SCAN relaxation and single point, in our DFT code (168 atoms): 15 s on one H100.", "rough r²SCAN relaxations of a search, in our DFT code (168 atoms): 10 s on one H200.", "single points in HSE06, DD-PBE0, HISS, with the search for lower states, in our DFT code (168 atoms): 43 s on one H200.", "HSE06 relaxation and single point, in our DFT code (168 atoms): 26 s on one H200.", "single points in r²SCAN, HSE06, DD-PBE0, HISS, with the search for lower states, in our DFT code (168 atoms): 132 s on one H200.", "single points in HSE06, with the search for lower states, in our DFT code (168 atoms): 40 s on one H200."]}